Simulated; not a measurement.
{"formula": "Hg2Zn2OF6", "space_group": "Fd-3m", "property": "lattice thermal conductivity", "of": {"temperature_K": 300}, "method": {"name": "the phonons' Boltzmann equation with three-phonon, four-phonon and isotope scattering, and wave-like tunnelling between branches, on forces from r²SCAN", "program": "The DFT code, phono3py 4.13 and FourPhonon 1.3, with our own scripts for the force constants", "known_error": "In our test of r²SCAN near 300 K on 7 crystals with such strongly damped phonons, it was typically a factor of 1.4 from the measured value, and mostly too low."}, "notes": ["The conductivity is a mean over directions, for the perfect lattice as it is at 0 K, whether or not that survives to this temperature.", "The force constants were fitted to the forces in 32 randomly displaced supercells, with Born charges found by perturbation theory with r²SCAN.", "The strongest bonds set the cubic forces' share, which says little of a loosely held atom.", "The carriers' medians are weighted by the heat that each mode carries, and that of the free path needn't be the product of the other two. These medians follow whichever modes still carry the heat, so more scattering can raise them.", "Branches are counted from the lowest at each wavevector.", "The phonons' mesh has 343 wavevectors, and a listed mode's share of the heat is that of all its equivalent wavevectors together. The modes nearest Γ also stand for the longer waves that the mesh misses, so their shares, and those of the lowest frequencies, depend on the mesh.", "Tunnelling between branches is in the conductivity, and is left out of the shares of the heat and of the medians.", "Wavevectors q are in the reciprocal axes of the conventional cell.", "The values leave out spin–orbit coupling.", "The remaining notes are on the crystal's structure and ground state.", "The gap of a halide in r²SCAN is typically 25 to 35% too narrow, by our tests.", "With spin–orbit coupling a gap in r²SCAN is usually too narrow, so it needn't be nearer the real one than the gap without."], "caution": "Some of these results are doubtful; see the notes after them.", "structure": {"origin_choice": 2, "cell": {"a": 10.426}, "sites": [["Hg", "16c", 0, 0, 0], ["Zn", "16d", 0.5, 0.5, 0.5], ["O", "8a", 0.125, 0.125, 0.125], ["F", "48f", 0.4246, 0.125, 0.125]], "relaxed_in": "r²SCAN", "starting_structure": "a measured one from the Crystallography Open Database"}, "values": {"conductivity_W_per_m_K": 2.3, "isotopically_pure_conductivity_W_per_m_K": 2.3, "conductivity_in_100_nm_grains_W_per_m_K": 1.9, "frequency_below_which_heat_is_carried_in_100_nm_grains_cm-1": {"50%": 48, "90%": 256}, "percent_of_heat_by_the_lowest_three_branches_in_100_nm_grains": 57, "lattice_thermal_diffusivity_mm2_per_s": 0.82, "isochoric_heat_capacity_MJ_per_m3_K": 2.84, "heat_carriers": {"median_free_path_nm": 15, "median_speed_km_per_s": 1.8, "median_lifetime_ps": 8.6, "percent_of_heat_capacity_that_carries_half_the_heat": 0.83}, "frequency_below_which_heat_is_carried_cm-1": {"50%": 38, "90%": 227}, "percent_of_heat_by_frequency_cm-1": {"0 to 50": 61, "50 to 100": 15, "100 to 150": 9, "150 to 200": 3, "200 to 250": 4, "250 to 300": 2, "300 to 350": 1, "over 350": 5}, "percent_of_heat_by_branch": {"1": 21, "2": 26, "3": 20, "4": 2, "5": 1, "6": 2, "7 to 66": 29}, "modes_that_carry_the_most_heat": [{"branch": 3, "at": "q = (1/7, 1/7, 1/7)", "equivalent_wavevectors": 8, "frequency_cm-1": 33, "speed_km_per_s": 3.9, "lifetime_ps": 16, "percent_of_heat": 8.4}, {"branch": 1, "at": "q = (1/7, 1/7, 1/7)", "equivalent_wavevectors": 8, "frequency_cm-1": 16, "speed_km_per_s": 1.9, "lifetime_ps": 53, "percent_of_heat": 7.2}, {"branch": 2, "at": "q = (1/7, 1/7, 1/7)", "equivalent_wavevectors": 8, "frequency_cm-1": 16, "speed_km_per_s": 1.9, "lifetime_ps": 53, "percent_of_heat": 7.2}, {"branch": 3, "at": "q = (2/7, 0, 0)", "equivalent_wavevectors": 6, "frequency_cm-1": 39, "speed_km_per_s": 3.8, "lifetime_ps": 18, "percent_of_heat": 6.6}, {"branch": 2, "at": "q = (2/7, 2/7, 0)", "equivalent_wavevectors": 12, "frequency_cm-1": 26, "speed_km_per_s": 1.8, "lifetime_ps": 33, "percent_of_heat": 4.5}, {"branch": 2, "at": "q = (3/7, 1/7, 1/7)", "equivalent_wavevectors": 24, "frequency_cm-1": 29, "speed_km_per_s": 1.8, "lifetime_ps": 15, "percent_of_heat": 3.7}, {"branch": 1, "at": "q = (3/7, 1/7, 1/7)", "equivalent_wavevectors": 24, "frequency_cm-1": 27, "speed_km_per_s": 1.6, "lifetime_ps": 13, "percent_of_heat": 2.5}, {"branch": 3, "at": "q = (2/7, 2/7, 0)", "equivalent_wavevectors": 12, "frequency_cm-1": 51, "speed_km_per_s": 3.0, "lifetime_ps": 5.8, "percent_of_heat": 2.1}], "heat_capacity_weighted_anharmonic_linewidth_percent_of_frequency": 5.4, "cubic_forces_at_classical_thermal_displacements_percent_of_harmonic": 21, "four_phonon_percent_of_heat_carrying_phonons_scattering": 12, "tunnelling_percent_of_conductivity": 28}, "ground_state": {"method": "r²SCAN", "program": "dft", "energy_above_hull_meV_per_atom": 0, "magnetic_order": "none"}, "notes_on_the_results": {"notes": ["The conductivity would be 10% higher without four-phonon scattering, and 1% higher in the relaxation-time approximation.", "Our own correction for the longest sound waves, which phono3py's mesh samples poorly, gives 11% of the conductivity.", "The grains' walls are taken to scatter every phonon. The conductivity in grains includes 0.65 W/(m K) of tunnelling, which was calculated again with the walls' scattering added to the modes' widths.", "Tunnelling isn't calculated again for the mean values without four-phonon scattering and with one isotope of each element, but is held at 0.65 W/(m K).", "By the fitted force constants, the lowest optical mode at Γ is 58 cm⁻¹, with 97% of its kinetic energy on Hg; and the lowest mode of the waves that double the cell, at L, is 44 cm⁻¹, moving the atoms mostly across the wavevector, with 89% of its kinetic energy on Hg. A mode can be low because its atoms are heavy, so these shares needn't show which atom is held most loosely.", "At 300 K its phonons are strongly damped. Heat then also shifts their frequencies, which is left out, and can change the value by a third or more.", "A separate calculation of its harmonic spectrum, by frozen waves, found no imaginary mode at its own wavevectors."]}, "run_times": {"this_property": ["Drawing of randomly displaced supercells: 1 s on 4 vCPUs (Intel Xeon).", "r²SCAN single point, 36 runs: from 15 s (66 atoms, 9 k-points) to 52 s (110 atoms, 2×2×2 k-mesh) on 16 vCPUs (AMD EPYC), summing to 20 min.", "r²SCAN DFPT permittivity and Born charges with their ground state (22 atoms, 5×5×5 k-mesh, further k-points of its own for the field's response): 37 s on 16 vCPUs (AMD EPYC).", "phono3py and FourPhonon, phonon Boltzmann transport with three-phonon scattering and randomly sampled four-phonon processes, after a fit of force constants to given forces (22 atoms, 343 three-phonon q-points): 84 s on 16 vCPUs (AMD EPYC).", "Together these used 5.8 vCPU-hours."]}}